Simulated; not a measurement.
{"defect": "a vacancy of O", "place": "9.1 Å from the electrode's outer plane at interface 1 and 3.2 Å from the boundary between the oxides, in the amorphous HfO₂", "stack": "amorphous HfO₂ and amorphous SiO₂ between TiN(001) electrodes with 1.7 more O per nm²", "series": ["A vacancy of O, in a stack of amorphous HfO₂ and amorphous SiO₂ between TiN(001) electrodes with 1.7 more O per nm², by its depth"], "model": "The clean cell has 311 atoms and an area of 116 Å², with sides of 10.8 and 10.8 Å. It repeats the electrode and the oxide with no vacuum, so it's a shorted capacitor with two interfaces, whose outer planes of metal are 23.0 Å apart. The amorphous HfO₂ lies at interface 1 and reaches 12.2 Å from it, and the amorphous SiO₂ at interface 2. The electrode is 5 atomic planes of rock-salt TiN(001). It has r²SCAN's lattice. The oxide has 2 O atoms beyond its formula for each interface. So thin a glass lies partly in layers along the electrodes. The clean stack has fields of its own, which a charged defect feels: its bands fall towards the boundary between the oxides from both sides, by about 1.2 eV through the SiO₂. The learned potential PET-MAD melted the oxide and cooled it over 19 ps to its bulk's density, with springs that kept the electrode whole, the silica fully bonded and the layers from mixing. r²SCAN took the lowest of 3 such stacks, tried 56 local disturbances on it (none of the last round lowered it by over 0.06 eV), and relaxed its atoms and period. It is one model, and a real interface has many structures. A barrier comes from a straight line through the oxide's inner potentials, extended towards the metal, though in a glass they can bend. ", "method": "Plane-wave PAW DFT, with waves that fade out about a cutoff of 510 eV and end at 561, a shifted 2×2×1 k-mesh and 0.2 eV of Gaussian smearing, extrapolated to none. The meta-GGA r²SCAN and the screened hybrid HSE06 each relaxed all the atoms, and the meta-GGA LAK is a single point on r²SCAN's structures. Each functional's last run had a search for lower electronic states, and a free spin unless a note says otherwise. A hybrid gives the oxide the widest gap of these, and is the least suited to the metal. The learned potential PET-MAD relaxed 11 starts at this site. r²SCAN relaxed 3 of the resulting forms and the unrelaxed site, and then the lowest with its ions moved as for a higher and a lower charge. HSE06 began from r²SCAN's lowest, from any near rival of another charge, from the unrelaxed site, and with those moves if a level lay near the Fermi level. Before r²SCAN's lowest form was chosen, another learned potential relaxed 64 distortions of the best so far, and r²SCAN relaxed 1 of the new forms that it gave. The lattice is the clean stack's. Every formation energy includes r²SCAN's step to a 4×4×1 mesh, which is +0.00 eV. The oxide's band edges are its bulk's in the same functional, lined up by the potential at its inner atoms. A glass's lie in the tails of its bands. The cell is neutral, so any charge on the defect comes from the electrodes, whose Fermi level sets it. Every value is for this cell's 8.6 × 10¹³ defects per cm², with no correction to a lone defect. Inside the oxide that density favours smaller charges, lowers a positive defect's levels and raises a negative one's. No value has vibrations or temperature.", "known_errors": "Against 10 measured barriers for electrons, in stacks with stoichiometric interfaces, HSE06 was 1.34 eV off on average (42% of their size), mostly too low. That failed our check, as it did no better between like cases than predicting no change. Against 8 measured barriers for electrons, in stacks with oxidised interfaces, HSE06 was 0.80 eV off on average (25% of their size), mostly too low. That failed our check, as it did no better between like cases than predicting no change. A defect's shift of the barrier had the measured sign in 9 of 9 cases in HSE06, as a median over sites, though 7 of those medians were under 0.1 eV. No formation energy or size of a shift was checked. Where this model's barriers differ from a real gate's, a defect inside the oxide can take another charge there, and its energy differs by about its charge times that. In r²SCAN, doubling the cell's area (at one k-point) lowered the formation energies of charged defects inside the oxide by 0.07 to 0.21 eV in HfO₂ (four cases, averaging 3.5% of their mean size) and by 0.4 to 0.5 eV in SiO₂ (three, 23%). It moved two in amorphous Al₂O₃ by −0.1 and +0.7 eV, the second of which had rebuilt the small cell's glass, and two at an interface by up to 0.06 eV. A harder search, from other random starts, agreed within 0.02 eV in 22 of 23 sampled cases, and lowered one O vacancy in a glass by 1.4 eV (23%). Both used only PET-MAD. Further starts from another learned potential lowered 5 of 50 cases by over 0.1 eV, by a median of 0.4 eV (19%) and up to 4.8, and the method says whether this case had those. No search annealed, so a lower form can still be missed, above all in a glass.", "notes": ["In HSE06 and r²SCAN the bonding also changed over 5 Å from the defect (O154–Hf215, Hf215–O234 and Hf136–O194), which is particular to this model, and the bands' shifts include that dipole. Atoms there moved by up to 0.8 Å, so in another cell the energy could differ by half an eV or more."], "conventions": "A formation energy exchanges atoms with O₂ molecules. Edges and peaks count from the Fermi level, and the near atoms' places from the defect, with z rising through the oxide from interface 1 to 2. The barrier runs from the Fermi level to the oxide's conduction edge, and HSE06's is for its own relaxed stack. The bands' shift fades towards a far electrode because the two are shorted. A peak is one in the density of Kohn–Sham states on the oxide's atoms near the defect, between −5 and +2.8 eV, and isn't a charge transition level. An orbital of both spins that lay wholly on those atoms would count as two states. The defect's charge state counts from the clean site, and is inferred from the count of electrons, the spin and the electrode's gain of Bader electrons, where those agree. Other charge states are given if they were found within 0.7 eV in r²SCAN, or 0.35 in HSE06. The electrode's gain is a tenth to four fifths of the charge, since the oxide's polarisation offsets part of it, and its outer layer can take part. The energy of moving this site's O atom elsewhere is the vacancy's formation energy plus that of the O in its new place, in a separate cell with r²SCAN's structure, so the two don't interact. A negative scavenging energy means that the electrode's interior would take it. An O that is added at the interface often takes another's site and pushes that one along it or into the oxide, so its energy depends on this model's structure.", "the_site_in_the_clean_stack_in_r²SCAN": [{"atom": "O189", "bonds_angstrom": ["Hf 2.02", "Hf 2.16", "Hf 2.29", "Hf 2.33"], "bader_charge": -1.38}], "formation_energy_eV": {"LAK": 5.38, "r²SCAN": 5.62}, "inferred_charge_state": {"HSE06": "0", "LAK": "0", "r²SCAN": "0"}, "scavenging_energies_eV": {"between the electrode's inner atoms": {"LAK": 7.11, "r²SCAN": 7.15}}, "agreement_of_the_functionals": {"formation_energy": "the same sign in all, with a spread of 0.49 eV, or 9% of its mean size"}, "relaxed_structure": {"HSE06": {"bonds_angstrom": {"Hf229": {"O225": 2.1, "O173": 2.14, "O168": 2.17, "O188": 2.17, "O150": 2.23, "O187": 2.43}, "Hf220": {"O150": 2.04, "O157": 2.04, "O211": 2.12, "O209": 2.14, "O207": 2.21, "O247": 2.29}, "Hf172": {"O222": 1.97, "O225": 1.98, "O202": 1.99, "O135": 2.11, "O288": 2.14}, "Hf218": {"O178": 2.01, "O173": 2.05, "O222": 2.12, "O145": 2.13, "O209": 2.19, "O247": 2.23}}, "distances_across_the_vacancy_angstrom": {"Hf229–Hf218": {"now": 3.25, "clean": 3.22}, "Hf220–Hf218": {"now": 3.06, "clean": 3.38}, "Hf172–Hf218": {"now": 3.43, "clean": 3.5}, "Hf229–Hf220": {"now": 3.2, "clean": 3.57}, "Hf229–Hf172": {"now": 3.37, "clean": 3.74}, "Hf220–Hf172": {"now": 4.05, "clean": 3.93}}, "new_bonds_between_host_atoms_angstrom": {"O146–Hf228": 2.56, "O150–Hf220": 2.04, "O154–Hf215": 2.32, "Hf182–O288": 2.24, "Hf220–O247": 2.29, "O225–Hf229": 2.1}, "broken_bonds_angstrom": {"O134–Hf220": 3.38, "O144–Hf182": 3.15, "O146–Hf182": 2.92, "O184–Hf220": 3.34, "Hf215–O234": 3.2, "O225–Hf228": 3.86}, "largest_move_of_a_host_atom_angstrom": {"within 5 Å": 1.28, "beyond": 0.76}, "near_atoms_angstrom": {"Hf220": [1.63, -0.94, -0.19], "Hf229": [-0.87, -0.58, 1.78], "O209": [0.69, -0.63, -2.09], "Hf172": [-1.3, 1.83, -0.53], "Hf218": [-1.16, -1.5, -1.32], "O150": [1.19, -1.42, 1.74], "O225": [-2.02, 1.06, 1.14], "O222": [-1.91, 0.42, -1.77], "O207": [2.41, 0.98, 0.56], "O247": [0.21, -2.73, -0.05], "O173": [-2.19, -1.61, 0.45], "O135": [0.35, 2.79, 0.37], "O288": [0.13, 2.21, -2.08], "O168": [0.51, 0.6, 2.98], "Hf182": [2.04, 2.55, -0.95], "O211": [2.14, -2.58, -1.43], "Hf190": [2.09, 1.88, 2.54], "O188": [-0.95, -2.59, 2.59], "O157": [3.57, -1.41, 0.25], "O145": [-0.34, -3.05, -2.53], "O187": [-1.88, 0.76, 3.54], "O178": [-2.76, -1.73, -2.5], "O202": [-2.8, 3.14, -0.65]}}, "r²SCAN": {"bonds_angstrom": {"Hf229": {"O173": 2.08, "O225": 2.13, "O188": 2.2, "O168": 2.2, "O150": 2.2, "O187": 2.32}, "Hf220": {"O150": 2.05, "O157": 2.06, "O211": 2.11, "O209": 2.15, "O207": 2.18, "O247": 2.31}, "Hf172": {"O222": 1.97, "O225": 1.98, "O202": 1.98, "O288": 2.13, "O135": 2.15}, "Hf218": {"O178": 2.0, "O173": 2.05, "O222": 2.13, "O145": 2.14, "O247": 2.21, "O209": 2.21}}, "distances_across_the_vacancy_angstrom": {"Hf229–Hf218": {"now": 3.26, "clean": 3.23}, "Hf220–Hf218": {"now": 3.07, "clean": 3.37}, "Hf172–Hf218": {"now": 3.44, "clean": 3.5}, "Hf229–Hf220": {"now": 3.2, "clean": 3.53}, "Hf229–Hf172": {"now": 3.35, "clean": 3.7}, "Hf220–Hf172": {"now": 3.99, "clean": 3.91}}, "new_bonds_between_host_atoms_angstrom": {"O150–Hf220": 2.05, "Hf182–O288": 2.23, "Hf220–O247": 2.31, "O225–Hf229": 2.13}, "broken_bonds_angstrom": {"O134–Hf220": 3.35, "Hf136–O194": 2.92, "O144–Hf182": 3.18, "O167–Hf190": 3.05, "O184–Hf220": 3.36, "O225–Hf228": 3.72}, "largest_move_of_a_host_atom_angstrom": {"within 5 Å": 1.28, "beyond": 0.46}}}, "other_minima_without_the_electronic_search": {"HSE06": [{"eV_higher": 0.94}], "r²SCAN": [{"eV_higher": 0.71}]}, "electrons": {"HSE06": {"oxide_edges_nearest_the_defect_in_the_clean_stack_eV": {"valence": -4.37}, "those_edges_as_the_layer_of_defects_shifts_them_eV": {"valence": -4.37, "conduction": 1.19}, "peaks_that_it_adds_in_that_gap": [{"eV": -1.81, "state": "filled", "states_on_the_near_atoms": 1.8, "mostly_on": ["Hf229", "Hf220", "Hf218"]}, {"eV": 0.92, "state": "empty", "states_on_the_near_atoms": 1.3, "mostly_on": ["Hf220", "Hf229"]}], "bader_electrons_gained_by_the_electrode": 0.04, "bader_charges": {"Hf229": 1.99, "Hf220": 2.5, "Hf172": 2.64, "Hf218": 2.58}, "their_changes_from_the_clean_stack": {"Hf229": -0.75, "Hf220": -0.24, "Hf172": -0.1, "Hf218": -0.16}, "spin_on_the_near_atoms_muB": 0.0, "shift_of_the_oxide's_bands_eV_by_distance_from_that_interface": {"5 Å": 0.01, "8 Å": 0.04, "12 Å": 0.2, "15 Å": 0.2, "19 Å": 0.06}}, "LAK": {"oxide_edges_nearest_the_defect_in_the_clean_stack_eV": {"valence": -3.73}, "those_edges_as_the_layer_of_defects_shifts_them_eV": {"valence": -3.72, "conduction": 0.86}, "peaks_that_it_adds_in_that_gap": [{"eV": -1.57, "state": "filled", "states_on_the_near_atoms": 1.7, "mostly_on": ["Hf229", "Hf220", "Hf218", "Hf172"]}, {"eV": 0.65, "state": "empty", "states_on_the_near_atoms": 1.0, "mostly_on": ["Hf220", "Hf229"]}], "bader_electrons_gained_by_the_electrode": 0.03, "bader_charges": {"Hf229": 1.96, "Hf220": 2.49, "Hf172": 2.64, "Hf218": 2.62}, "their_changes_from_the_clean_stack": {"Hf229": -0.78, "Hf220": -0.25, "Hf172": -0.11, "Hf218": -0.13}, "spin_on_the_near_atoms_muB": 0.0, "shift_of_the_oxide's_bands_eV_by_distance_from_that_interface": {"5 Å": 0.01, "8 Å": 0.03, "12 Å": 0.15, "15 Å": 0.12, "19 Å": 0.04}}, "r²SCAN": {"oxide_edges_nearest_the_defect_in_the_clean_stack_eV": {"valence": -3.59}, "those_edges_as_the_layer_of_defects_shifts_them_eV": {"valence": -3.58, "conduction": 0.87}, "peaks_that_it_adds_in_that_gap": [{"state": "filled", "states_on_the_near_atoms": 1.7, "mostly_on": ["Hf229", "Hf220", "Hf218", "Hf172"]}, {"eV": 0.63, "state": "empty", "states_on_the_near_atoms": 0.8, "mostly_on": ["Hf220", "Hf229"]}], "bader_electrons_gained_by_the_electrode": 0.02, "bader_charges": {"Hf229": 1.99, "Hf220": 2.43, "Hf172": 2.58, "Hf218": 2.55}, "their_changes_from_the_clean_stack": {"Hf229": -0.7, "Hf220": -0.27, "Hf172": -0.12, "Hf218": -0.15}, "spin_on_the_near_atoms_muB": 0.0, "shift_of_the_oxide's_bands_eV_by_distance_from_that_interface": {"5 Å": 0.01, "8 Å": 0.03, "12 Å": 0.14, "15 Å": 0.12, "19 Å": 0.04}}}, "run_times": ["search of the defect's forms with the learned potential PET-MAD, 5 runs (310 to 312 atoms): 145 to 588 s each on 16 vCPUs (AMD EPYC, Intel Xeon).", "relaxation with r²SCAN, 17 runs (310 to 312 atoms): 142 to 1,490 s each on 16 vCPUs (AMD EPYC, Intel Xeon).", "single point with r²SCAN, 12 runs (310 to 312 atoms): 464 to 1,423 s each on 32 vCPUs (AMD EPYC).", "relaxation with r²SCAN, 7 runs (310 atoms): 719 to 1,722 s each on 32 vCPUs (AMD EPYC).", "relaxations with a learned potential, and not DFT, 5 runs (310 to 312 atoms): 9 to 17 s each on one shared H100.", "single point with HSE06, 2 runs (311 atoms): 339 to 355 s each on one H100.", "relaxation with HSE06, 3 runs (310 to 311 atoms): 56 to 126 s each on one H100.", "single point with HSE06, 5 runs (310 to 312 atoms): 245 to 483 s each on one H200.", "relaxation with HSE06, 3 runs (310 atoms): 110 to 178 s each on one H200.", "single point with LAK, 6 runs (310 to 312 atoms): 738 to 1,534 s each on 32 vCPUs (AMD EPYC).", "survey of an interstitial's places with the learned potential PET-MAD, 2 runs (312 atoms): 137 to 224 s each on 16 vCPUs (AMD EPYC).", "single point with PBEsol, 5 runs (310 to 312 atoms): 500 to 1,043 s each on 32 vCPUs (AMD EPYC)."]}